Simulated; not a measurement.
{"formula": "Ni3RuPt", "space_group": "P-1", "property": "orbital make-up of the electronic states", "method": {"name": "r²SCAN, with Löwdin's projections of the states", "program": "our DFT code", "known_error": "In our tests on 61 crystals, our DFT code and VASP agreed within 0.05 eV on a centre and 1 point on a share nine times in ten, but another choice of orbitals often changes a share by 10 to 60% of itself, and typically moves a centre by 0.1 eV, or by 0.3 for an early metal's d and 0.7 for a metal's p."}, "notes": ["Our DFT code projects the states on free atoms' orbitals, made orthogonal by Löwdin's method, and our own script averages over energy, so counts and shares are approximate.", "A shell's centre is the mean energy of the middle 80% of its filled states, over all its element's atoms, and its marks are the means around their 10% and 90% points. Its count includes its share of the bonds, so a formally empty shell has one too.", "Energies are from the Fermi level, and states are counted down to −12 eV. A shell may have gaps between its marks, so its centre is a mean and needn't be a level. Weight in a distant band can pull a mark far out, and the centre too.", "Densities of states are of both spins, and are converged to about 5%, except beside narrow peaks and in dips. Those at the Fermi level are averaged over about 0.1 eV, so beside a steep edge they take in its tail.", "The rest of the states lies in shells that aren't named, such as most elements' outer s, or in no orbital, as between the atoms. Most metals' empty p shells aren't projected on, so their neighbours' counts and shares take in part of that weight.", "These states are calculated without spin–orbit coupling, which would split Pt 5d.", "The remaining notes are on the crystal's structure and ground state.", "The magnetic orders were compared without spin–orbit coupling, which is strong on Ru, and can change which is lowest.", "r²SCAN can give a metal moments that are too large, or that the real one lacks, and can choose the wrong order."], "values": {"filled_shells": {"Ni 3d": {"electrons_per_atom": 8.7, "centre_eV": -2.13, "lower_mark_eV": -4.3, "upper_mark_eV": -0.6}, "Ru 4d": {"electrons_per_atom": 7.3, "centre_eV": -3.05, "lower_mark_eV": -5.6, "upper_mark_eV": -0.5}, "Pt 5d": {"electrons_per_atom": 9.0, "centre_eV": -4.04, "lower_mark_eV": -5.9, "upper_mark_eV": -1.0}}, "states_at_the_fermi_level_per_eV_per_atom": 1.22, "mean_states_per_eV_per_atom_in_ranges_from_the_fermi_level": {"−1.5 to 0 eV": 1.65, "−0.3 to 0 eV": 1.35, "0 to 0.3 eV": 1.07, "0 to 1.5 eV": 0.79}, "shares_at_the_fermi_level_percent": {"Ni 3d": 58, "Ru 4d": 25, "Pt 5d": 12, "the rest": 5}, "states_at_the_fermi_level_per_eV_per_atom_of_its_element": {"Ni 3d": 1.18, "Ru 4d": 1.54, "Pt 5d": 0.71}}, "structure": {"cell": {"a": 4.459, "b": 4.53, "c": 6.837, "alpha": 109.34, "beta": 102.81, "gamma": 99.16}, "sites": [["Ni", "2i", 0.2379, 0.3963, 0.0511], ["Ni", "2i", 0.2419, 0.0043, 0.247], ["Ni", "2i", 0.2525, 0.5976, 0.4503], ["Ru", "2i", 0.2569, 0.8047, 0.8578], ["Pt", "2i", 0.2618, 0.2082, 0.6535]], "relaxed_in": "r²SCAN", "starting_structure": "a calculated one from the Alexandria database"}, "ground_state": {"method": "r²SCAN", "program": "our DFT code", "energy_above_hull_meV_per_atom": 104, "magnetic_order": "ferromagnetic"}, "notes_on_the_results": {"notes": ["Within 1.5 eV of the Fermi level the density of states, per eV and atom and averaged over about 0.1 eV, is highest (2.14) at −1.30 eV. Within 1.5 eV of the Fermi level it is lowest (0.35) at the upper end of that range."]}, "run_times": {"this_property": ["Our DFT code, r²SCAN single point with density of states (10 atoms, 432 k-points, 2,640-point k-mesh for the density of states, spin-polarised): 8.2 min on 16 vCPUs (Intel Xeon)."]}}